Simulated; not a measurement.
{"formula": "PaI4Cl", "space_group": "I4/m", "property": "effective masses", "method": {"name": "r²SCAN+rVV10 without spin–orbit coupling or phonons, as the bare bands' conductivity masses, averaged over each edge's carriers at 300 K", "program": "The DFT code and BoltzTraP2 26.3.1"}, "notes": ["A carrier's mass is the harmonic mean over directions.", "The distance to the next band is the least at one k-point, among the states within 0.1 eV of the edge.", "Values are capped at 50 mₑ. A heavier mass is only rough, and the interpolation's noise can make it far too light.", "In reality an actinide's 5f bands are much changed by spin–orbit coupling and by correlation, which are left out, so the figures for any edge that is made of them are only a rough guide.", "Coordinates of k are in the reciprocal axes of the conventional cell.", "The remaining notes are on the crystal's structure and ground state.", "Few compounds of Pa have been made, so a missing competing phase is likelier than usual.", "Where empty 5f levels set the gap, that in r²SCAN+rVV10 can be far narrower than a hybrid functional's, and we haven't tested it against measurement.", "With spin–orbit coupling a gap in r²SCAN+rVV10 is usually too narrow, so it needn't be nearer the real one than the gap without."], "caution": "Some of these results are doubtful; see the notes after them.", "structure": {"cell": {"a": 9.681, "c": 5.392}, "sites": [["Pa", "2a", 0, 0, 0], ["I", "8h", 0.0843, 0.2859, 0], ["Cl", "2b", 0, 0, 0.5]], "relaxed_in": "r²SCAN+rVV10", "starting_structure": "a calculated one from the Alexandria database"}, "values": {"electron_mass_mₑ": 9.6, "electron_masses_by_direction_mₑ": {"in the ab plane": "over 50", "along c": 3.5}, "electron_density_of_states_mass_mₑ": 21, "effective_density_of_conduction_states_at_300_K_per_cm3": 2.4e+21, "conduction_bottom_at": "zone-boundary point k = (0.5, 0, 0.5)", "distance_to_the_next_conduction_band_eV": 0.0, "hole_mass_mₑ": 3.7, "hole_masses_by_direction_mₑ": {"in the ab plane": 4.0, "along c": 3.3}, "hole_density_of_states_mass_mₑ": 6.5, "effective_density_of_valence_states_at_300_K_per_cm3": 4.2e+20, "valence_top_at": "near k = (0.65, 0.06, 0)", "distance_to_the_next_valence_band_eV": 0.36}, "ground_state": {"method": "r²SCAN+rVV10", "program": "dft", "energy_above_hull_meV_per_atom": 32, "magnetic_order": "none"}, "notes_on_the_results": {"notes": ["Electrons, whose edge lies at the zone-boundary point k = (0.5, 0, 0.5): 93 mₑ in the ab plane and 3.46 along c, with a harmonic mean of 9.65. Their density-of-states mass, with all bands and valleys, is 21.0 mₑ. At the edge's own wavevector, the next band lies 0.02 eV higher. Among the states within 0.1 eV of the edge, that vertical distance falls to zero."], "on_the_method": {"known_error": "We have no test on bands as narrow as its electrons' and holes', whose masses depend strongly on the functional, and whose real carriers often hop as small polarons."}}, "run_times": {"this_property": ["r²SCAN+rVV10 single point with band energies, 3 runs (6 atoms, 45 k-points): from 8 s (bands at 1 k-point) to 22 s (bands at 97 k-points) on 4 vCPUs (Intel Xeon), summing to 42 s.", "r²SCAN+rVV10 single point with band energies, 3 runs (6 atoms, 45 k-points): from 8 s (bands at 276 k-points) to 14 s (bands at 320 k-points) on 16 vCPUs (Intel Xeon), summing to 31 s.", "BoltzTraP2, band interpolation and Boltzmann transport (6 atoms, 8 bands, 375 irreducible k-points): 8 s on 4 vCPUs (AMD EPYC).", "Together these used 12 vCPU-minutes."]}}